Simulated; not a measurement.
{"formula": "Ni5Zn", "space_group": "Pmmn", "property": "orbital make-up of the electronic states", "method": {"name": "r²SCAN, with Löwdin's projections of the states", "program": "our DFT code", "known_error": "In our tests on 61 crystals, our DFT code and VASP agreed within 0.05 eV on a centre and 1 point on a share nine times in ten, but another choice of orbitals often changes a share by 10 to 60% of itself, and typically moves a centre by 0.1 eV, or by 0.3 for an early metal's d and 0.7 for a metal's p."}, "notes": ["Our DFT code projects the states on free atoms' orbitals, made orthogonal by Löwdin's method, and our own script averages over energy, so counts and shares are approximate.", "A shell's centre is the mean energy of the middle 80% of its filled states, over all its element's atoms, and its marks are the means around their 10% and 90% points. Its count includes its share of the bonds, so a formally empty shell has one too.", "In our tests against measurement (in arXiv:1505.05245 and arXiv:2007.11150), r²SCAN put the d states of Zn and Cd 1.6 to 3.2 eV too high.", "Energies are from the Fermi level, and states are counted down to −12 eV, or −17 for Zn 3d. A shell may have gaps between its marks, so its centre is a mean and needn't be a level. Weight in a distant band can pull a mark far out, and the centre too.", "Densities of states are of both spins, and are converged to about 5%, except beside narrow peaks and in dips. Those at the Fermi level are averaged over about 0.1 eV, so beside a steep edge they take in its tail.", "The rest of the states lies in shells that aren't named, such as most elements' outer s, or in no orbital, as between the atoms. Most metals' empty p shells aren't projected on, so their neighbours' counts and shares take in part of that weight.", "The remaining notes are on the crystal's structure and ground state.", "r²SCAN can give a metal moments that are too large, or that the real one lacks, and can choose the wrong order."], "caution": "The crystal's structure or ground state is in some doubt; see the notes after the results.", "values": {"filled_shells": {"Ni 3d": {"electrons_per_atom": 8.9, "centre_eV": -2.06, "lower_mark_eV": -3.9, "upper_mark_eV": -0.6}, "Zn 3d": {"electrons_per_atom": 10.0, "centre_eV": -7.4, "lower_mark_eV": -7.6, "upper_mark_eV": -6.6}}, "states_at_the_fermi_level_per_eV_per_atom": 0.94, "mean_states_per_eV_per_atom_in_ranges_from_the_fermi_level": {"−1.5 to 0 eV": 1.92, "−0.3 to 0 eV": 1.24, "0 to 0.3 eV": 0.95, "0 to 1.5 eV": 0.54}, "shares_at_the_fermi_level_percent": {"Ni 3d": 89, "the rest": 10}, "states_at_the_fermi_level_per_eV_per_atom_of_its_element": {"Ni 3d": 1.01, "Zn 3d": 0.018}}, "structure": {"origin_choice": 2, "cell": {"a": 3.512, "b": 7.454, "c": 4.966}, "sites": [["Ni", "2a", 0.25, 0.25, 0.1219], ["Ni", "4e", 0.25, 0.5818, 0.1226], ["Ni", "4e", 0.25, 0.5826, 0.6309], ["Zn", "2a", 0.25, 0.25, 0.6226]], "relaxed_in": "r²SCAN", "starting_structure": "a calculated one from the Alexandria database"}, "ground_state": {"method": "r²SCAN", "program": "our DFT code", "energy_above_hull_meV_per_atom": 26, "magnetic_order": "ferromagnetic"}, "notes_on_the_results": {"notes": ["Within 1.5 eV of the Fermi level the density of states, per eV and atom and averaged over about 0.1 eV, is highest (3.02) at −1.00 eV. Within 1.5 eV of the Fermi level it is lowest (0.28) at the upper end of that range.", "The remaining notes are on the crystal's structure and ground state.", "Another structure of this formula, one from Alexandria in space group Cmmm, lies 9 meV per atom below the crystal."]}, "run_times": {"this_property": ["Our DFT code, r²SCAN single point with density of states (12 atoms, 350 k-points, 2,223-point k-mesh for the density of states, spin-polarised): 2.3 min on 16 vCPUs (Intel Xeon)."]}}